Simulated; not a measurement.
{"formula": "ZnGeAsP", "space_group": "R3m", "property": "band gap", "method": {"name": "HSE06, without phonons or spin–orbit coupling", "program": "dft", "known_error": "In our tests HSE06 closed several narrow gaps, of up to 0.3 eV, and an optical one of 0.75 eV. A zero can also be false where the real crystal has a lower symmetry."}, "caution": "The crystal's structure or ground state is in some doubt; see the notes after the results.", "values": {"band_gap_eV": 0.0}, "structure": {"cell": {"a": 3.927, "c": 19.224}, "sites": [["Zn", "3a", 0, 0, 0], ["Ge", "3a", 0, 0, 0.4774], ["As", "3a", 0, 0, 0.8661], ["P", "3a", 0, 0, 0.3593]], "relaxed_in": "r²SCAN", "starting_structure": "a calculated one from the Alexandria database"}, "ground_state": {"method": "r²SCAN", "program": "dft", "energy_above_hull_meV_per_atom": 48, "band_gap_eV": 0.0, "magnetic_order": "none"}, "notes_on_the_results": {"notes": ["The bands touch, cross or nearly do, so any gap is under 0.05 eV.", "The band edges aren't followed once the gap has closed, so how far the bands overlap or have crossed is unknown.", "The remaining notes are on the crystal's structure and ground state.", "Another structure of this formula, one from the Materials Project in space group I2_12_12_1, lies 41 meV per atom below the crystal.", "The ground state's bands, in r²SCAN, touch or overlap only slightly, and that functional can close a real gap."]}, "run_times": {"this_property": ["HSE06 single point with band energies (4 atoms, 196 k-points, bands at 2 k-points): 34 s on 16 vCPUs (AMD EPYC)."]}}